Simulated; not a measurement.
{"formula": "Ba6Lu2W3O18", "space_group": "R-3m", "property": "band gap", "method": {"name": "HSE06, without phonons or spin–orbit coupling, but for the values that name the coupling", "program": "dft"}, "notes": ["The change that spin–orbit coupling makes to the gap is from HSE06 made self-consistent with it.", "Coordinates of k are in the reciprocal axes of the conventional cell."], "structure": {"cell": {"a": 5.856, "c": 42.671}, "sites": [["Ba", "6c", 0, 0, 0.0876], ["Ba", "6c", 0, 0, 0.1875], ["Ba", "6c", 0, 0, 0.3636], ["Lu", "6c", 0, 0, 0.2753], ["W", "3a", 0, 0, 0], ["W", "6c", 0, 0, 0.4486], ["O", "18h", 0.155, 0.845, 0.418], ["O", "18h", 0.1559, 0.8441, 0.9742], ["O", "18h", 0.1582, 0.8418, 0.5304]], "relaxed_in": "r²SCAN", "starting_structure": "a calculated one from the Materials Project"}, "values": {"band_gap_eV": 4.11, "gap_type": "indirect", "valence_top_at": "Γ", "conduction_bottom_at": "zone-boundary point k = (0.5, 0, 0.5)", "least_direct_gap_eV": 4.16, "least_direct_gap_at": "Γ", "band_gap_with_spin_orbit_eV": 4.07, "gap_type_with_spin_orbit": "direct, or nearly so", "least_direct_gap_with_spin_orbit_eV": 4.07}, "ground_state": {"method": "r²SCAN", "program": "dft", "energy_above_hull_meV_per_atom": 0, "band_gap_eV": 3.08, "band_gap_with_spin_orbit_eV": 2.95, "magnetic_order": "none"}, "notes_on_the_results": {"on_the_method": {"known_error": "In our tests on 35 oxides of early transition metals to which it gave over 4 eV, HSE06's gap was always wider than the measured one, mostly an edge of absorption, by 1.0 eV on average."}}, "run_times": {"this_property": ["HSE06 single point with band energies, 2 runs (29 atoms, 16 k-points): 35 s (bands at 4 k-points) and 37 s (bands at 2 k-points) on 16 vCPUs (AMD EPYC).", "HSE06+SOC single point with band energies (29 atoms, 16 k-points, bands at 2 k-points): 5.2 min on 16 vCPUs (AMD EPYC).", "Together these used 1.7 vCPU-hours."]}}